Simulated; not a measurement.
{"material": "amorphous SiO₂/largely crystalline HfO₂ with an oxide layer of 50% Sm and 50% V", "family": "dipole layers between amorphous silica and largely crystalline hafnia", "design": {"dopant": "Sm", "codopant": "V", "share": 50}, "added_cations_1e14_per_cm2": {"Sm": 3.63, "V": 3.63}, "method": "Learned potentials made this structure. NEP89 quenched the two films, and PET-MAD relaxed them, and then, with every mass set to 25 u, melted the middle of the stack at 5000 K, held it at 3200 K for 4.5 ps, cooled it to 1400 K in 9 ps and then to 100 K, and relaxed it. r²SCAN in our DFT code at 500 eV (PAW, Γ point, dipole correction) then relaxed it for up to 12 steps, towards 0.12 eV/Å. Atoms tagged 0 stayed where the potentials put them, and those tagged 2 moved as one body. The undoped stacks' and crystalline oxides' values were calculated beforehand in our DFT code, with the same PAW files. A threshold shift is the vacuum step of a blank, which is the same stack with a layer of HfO₂, less this stack's. The learned potential is poor for open 4f shells, so it melted Y in place of Sm, and only the DFT relaxation tells the two apart. There Sm is trivalent, with its 4f electrons held in the core, so their levels are left out of the gap.", "check_against_measurements": "This method missed its check: for six elements, differences between mean shifts were 0.32 V off, where 0.25 was allowed and predicting no change gives 0.44. That supports a large change's direction, and not its size. The other quantities are unchecked. No measured shift was compared for Sm. No measured shift was compared for V.", "limits": "There is no silicon channel, gate metal or fixed charge, and the layer was put at the interface by hand. The potentials have no explicit long-range electrostatics. PET-MAD's energies favour large dipoles more than r²SCAN's do, so it probably exaggerates differences between layers. The slab's free faces can set its gap. The melt's height is fixed by an assumed volume for each oxide, which the added thickness mostly repeats.", "note": "This is one small glass. Its step scatters from glass to glass by 0.6 to 1.2 V, depending on the layer, so only the mean of many is a prediction. A state's shares are as our DFT code divides it among the atoms, and another division would give other shares.", "caution": "Some of these results are doubtful; see the notes after them.", "zero_of_the_shifts": "The blank only adds HfO₂ to HfO₂, which should shift nothing, yet its vacuum step lies 0.26 ± 0.05 V from that of the stack with no layer, for an unknown cause. So the zero of these shifts is unsure by about that much, and those from the blank were mostly more negative than the measured ones. This layer's mean shift is negative from the blank and positive from the stack with no layer, so the calculation doesn't show which way it moves a threshold.", "threshold_shift_of_all_cells_V": {"mean": -0.241, "standard_error": 0.066, "cells": 127, "mean_from_the_stack_with_no_layer": 0.026}, "r2SCAN": {"vacuum_step_hafnia_less_silica_eV": -0.812, "slab_gap_eV": 2.243, "highest_filled_state_shares": {"O": 0.95, "Si": 0.0, "Hf": 0.05, "V": 0.0, "Sm": 0.0}, "lowest_empty_state_shares": {"O": 0.28, "Si": 0.01, "Hf": 0.01, "V": 0.69, "Sm": 0.01}, "threshold_shift_V": -0.616, "largest_force_left_eV_per_angstrom": 0.057, "dopants": {"Sm": {"effective_coordination_number": 5.39, "oxygen_bond_angstrom": 2.353, "share_of_its_oxygens_on_Si": 0.42, "share_of_its_oxygens_on_Hf": 0.26}, "V": {"effective_coordination_number": 3.91, "oxygen_bond_angstrom": 1.704, "share_of_its_oxygens_on_Si": 0.25, "share_of_its_oxygens_on_Hf": 0.38}}, "Si_O_Si_bridges": 41, "oxygens_on_one_Si": 14, "O_O_bonds": 0}, "structure_from_the_learned_potentials": {"cell_angstrom": [10.5, 10.5, 30.0], "elements": "O Si Si Si O O O Si O O O Si Si O Si O Si Si Si O Si O O Si O O O Si Si O O O O O Si O O Si O O Si O O O O Si O O Si O O O O Si O Si O O O Si Si O O Si O O O O O O O O O O O O O O O Hf O O O Hf O O O Hf O O Hf O Hf O O O O Hf O O O Hf O O Hf O O Hf Hf Hf O O O Hf O Hf O O O O O Hf Hf Hf Hf O O O Hf Hf O O Hf O O O Hf Hf Hf O Hf O O O V O O O Sm O O O O O Sm V O O V Sm V O Sm O O O O O", "tags": "001111000001101110010001101001100011101001111100110101001111100011011110122121111112121212212111211222211221211221212212121221111222122211212221111111111111111111111111", "positions_angstrom": [[3.377, 3.662, 6.059], [4.443, 4.417, 7.043], [7.21, 6.609, 9.226], [4.837, 2.257, 12.036], [6.353, 7.69, 12.388], [9.804, 6.352, 11.797], [4.053, 10.207, 8.508], [3.452, 9.07, 7.505], [10.32, 10.194, 5.873], [0.429, 7.787, 7.156], [9.6, 4.135, 7.371], [3.375, 9.083, 12.264], [4.788, 10.335, 9.97], [0.727, 4.237, 5.415], [3.23, 7.214, 18.023], [4.471, 1.062, 10.991], [9.81, 7.611, 10.77], [1.226, 7.245, 8.504], [0.24, 4.218, 8.489], [5.01, 5.581, 12.764], [5.361, 7.169, 6.987], [0.87, 9.965, 8.328], [9.397, 2.346, 5.382], [7.407, 8.768, 12.955], [0.654, 1.295, 10.234], [4.699, 8.564, 6.601], [5.216, 0.737, 15.697], [9.644, 3.925, 5.784], [10.428, 0.563, 9.003], [1.996, 9.957, 12.373], [9.057, 10.321, 9.505], [4.219, 6.012, 6.92], [7.773, 5.666, 8.015], [6.551, 6.678, 5.995], [0.783, 2.805, 10.826], [2.465, 5.158, 13.213], [10.28, 3.733, 9.934], [0.819, 9.331, 6.827], [4.878, 3.521, 11.019], [2.749, 7.837, 8.343], [1.814, 3.294, 6.262], [8.457, 7.502, 9.838], [3.744, 2.458, 13.244], [6.191, 2.178, 12.956], [0.685, 3.027, 15.922], [3.461, 5.972, 12.299], [6.019, 4.172, 6.65], [0.948, 5.666, 8.601], [7.791, 0.233, 10.444], [6.387, 10.386, 9.678], [9.992, 1.498, 7.749], [10.041, 8.892, 11.762], [1.41, 1.772, 5.852], [3.661, 4.109, 10.127], [2.364, 9.515, 6.377], [7.235, 5.285, 6.505], [3.129, 7.532, 12.556], [2.318, 3.273, 10.566], [0.635, 7.76, 9.9], [9.07, 6.261, 13.253], [6.4, 6.08, 12.114], [4.112, 3.984, 8.568], [5.928, 7.349, 8.515], [10.37, 1.303, 6.168], [6.596, 5.829, 10.523], [8.036, 1.724, 10.958], [1.483, 3.366, 7.86], [7.727, 9.787, 11.781], [4.184, 9.111, 10.865], [7.676, 5.416, 12.913], [3.401, 5.625, 10.689], [8.346, 4.826, 5.389], [7.445, 1.062, 18.58], [3.37, 5.261, 22.801], [10.369, 0.01, 22.798], [8.072, 8.822, 16.626], [6.868, 7.788, 22.61], [3.433, 7.633, 19.574], [3.381, 4.436, 20.099], [5.286, 4.992, 19.307], [5.466, 6.251, 20.858], [1.644, 1.529, 21.013], [5.361, 9.107, 20.968], [10.37, 3.787, 24.186], [6.612, 8.853, 18.659], [8.618, 2.493, 24.558], [8.569, 1.421, 20.977], [1.619, 1.124, 23.08], [5.068, 1.308, 21.013], [5.118, 7.746, 24.566], [3.37, 3.785, 24.183], [7.06, 6.309, 18.756], [5.121, 1.122, 23.08], [8.547, 7.815, 13.659], [1.36, 6.341, 20.973], [10.362, 8.884, 17.726], [3.368, 2.534, 22.597], [8.524, 9.902, 18.368], [6.043, 4.205, 16.75], [1.623, 4.933, 24.617], [3.369, 0.007, 22.794], [8.619, 6.379, 23.098], [1.618, 2.493, 24.551], [8.586, 6.48, 20.978], [6.508, 7.571, 17.157], [8.62, 10.19, 24.614], [10.37, 5.263, 22.805], [6.786, 7.833, 20.462], [10.368, 9.042, 24.193], [1.507, 9.94, 18.268], [8.689, 8.916, 20.132], [5.119, 2.492, 24.552], [10.362, 2.538, 22.599], [8.684, 5.145, 19.39], [5.12, 4.932, 24.616], [10.375, 7.747, 20.45], [10.36, 7.79, 22.611], [8.617, 7.747, 24.572], [2.642, 8.525, 17.301], [6.868, 2.536, 22.598], [3.188, 0.245, 19.414], [8.619, 1.126, 23.083], [6.736, 2.032, 20.126], [5.122, 6.374, 23.094], [6.871, 3.785, 24.185], [7.683, 3.364, 14.916], [3.247, 3.093, 15.876], [9.934, 5.803, 14.49], [3.465, 9.178, 20.749], [3.369, 9.041, 24.189], [6.871, 5.261, 22.802], [1.62, 10.188, 24.611], [10.354, 1.975, 20.336], [5.118, 10.188, 24.612], [1.617, 7.746, 24.564], [8.621, 4.934, 24.618], [1.534, 5.047, 19.459], [3.459, 2.246, 20.197], [6.87, 9.04, 24.192], [10.277, 3.916, 19.895], [1.62, 6.376, 23.094], [6.87, 0.008, 22.798], [3.367, 7.786, 22.609], [7.092, 4.021, 20.005], [5.313, 9.809, 14.853], [10.251, 6.373, 18.915], [5.19, 8.45, 15.828], [8.68, 4.189, 17.525], [1.832, 3.371, 13.94], [1.946, 0.822, 16.812], [0.279, 2.927, 12.358], [0.468, 8.816, 14.442], [5.066, 2.917, 19.079], [4.714, 6.515, 17.73], [9.773, 7.625, 15.943], [0.357, 9.724, 13.057], [2.209, 5.957, 17.858], [9.913, 0.574, 13.401], [1.95, 2.51, 16.869], [8.49, 2.281, 12.921], [7.62, 4.483, 16.245], [1.294, 9.12, 20.215], [5.303, 2.784, 14.99], [7.708, 6.256, 16.039], [4.249, 9.741, 13.494], [10.296, 0.694, 18.815], [6.908, 9.75, 14.15], [1.928, 2.958, 18.606]]}, "structure_after_r2SCAN": {"cell_angstrom": [10.5, 10.5, 30.0], "elements": "O Si Si Si O O O Si O O O Si Si O Si O Si Si Si O Si O O Si O O O Si Si O O O O O Si O O Si O O Si O O O O Si O O Si O O O O Si O Si O O O Si Si O O Si O O O O O O O O O O O O O O O Hf O O O Hf O O O Hf O O Hf O Hf O O O O Hf O O O Hf O O Hf O O Hf Hf Hf O O O Hf O Hf O O O O O Hf Hf Hf Hf O O O Hf Hf O O Hf O O O Hf Hf Hf O Hf O O O V O O O Sm O O O O O Sm V O O V Sm V O Sm O O O O O", "tags": "001111000001101110010001101001100011101001111100110101001111100011011110122121111112121212212111211222211221211221212212121221111222122211212221111111111111111111111111", "positions_angstrom": [[3.377, 3.662, 6.059], [4.443, 4.417, 7.043], [7.21, 6.599, 9.216], [4.647, 2.131, 12.004], [6.566, 7.668, 12.251], [9.876, 6.227, 11.69], [4.053, 10.207, 8.508], [3.452, 9.07, 7.505], [10.32, 10.194, 5.873], [0.429, 7.787, 7.156], [9.6, 4.135, 7.371], [3.432, 8.993, 12.239], [4.763, 10.252, 9.966], [0.727, 4.237, 5.415], [3.052, 6.748, 17.633], [4.316, 0.982, 10.904], [9.828, 7.552, 10.754], [1.226, 7.245, 8.504], [0.24, 4.218, 8.489], [5.121, 5.598, 12.744], [5.361, 7.169, 6.987], [0.87, 9.965, 8.328], [9.397, 2.346, 5.382], [7.618, 8.673, 12.949], [0.666, 1.269, 10.225], [4.699, 8.564, 6.601], [5.184, 0.378, 15.743], [9.644, 3.925, 5.784], [10.428, 0.563, 9.003], [2.036, 9.813, 12.4], [9.067, 10.285, 9.501], [4.219, 6.012, 6.92], [7.773, 5.666, 8.015], [6.551, 6.678, 5.995], [0.728, 2.78, 10.806], [2.634, 5.122, 13.323], [10.238, 3.704, 9.904], [0.819, 9.331, 6.827], [4.809, 3.427, 11.034], [2.749, 7.837, 8.343], [1.814, 3.294, 6.262], [8.452, 7.493, 9.849], [3.514, 2.361, 13.161], [5.976, 1.88, 12.917], [0.332, 2.623, 15.861], [3.557, 5.92, 12.332], [6.019, 4.172, 6.65], [0.948, 5.666, 8.601], [7.787, 0.192, 10.416], [6.374, 10.24, 9.754], [9.992, 1.498, 7.749], [10.021, 8.776, 11.817], [1.41, 1.772, 5.852], [3.636, 4.08, 10.131], [2.364, 9.515, 6.377], [7.235, 5.285, 6.505], [3.197, 7.466, 12.598], [2.248, 3.305, 10.557], [0.638, 7.781, 9.886], [9.158, 6.058, 13.147], [6.498, 6.035, 12.053], [4.112, 3.984, 8.568], [5.928, 7.349, 8.515], [10.37, 1.303, 6.168], [6.613, 5.754, 10.466], [7.954, 1.718, 10.833], [1.483, 3.366, 7.86], [7.84, 9.92, 11.907], [4.185, 8.993, 10.814], [7.736, 5.295, 12.821], [3.427, 5.59, 10.724], [8.346, 4.826, 5.389], [7.27, 0.578, 18.278], [3.225, 4.693, 22.46], [10.224, -0.558, 22.457], [8.19, 8.279, 16.543], [6.724, 7.221, 22.27], [3.196, 7.164, 19.189], [3.224, 3.938, 19.709], [5.158, 4.464, 18.915], [5.3, 5.711, 20.498], [1.503, 0.989, 20.686], [5.217, 8.562, 20.681], [10.225, 3.219, 23.846], [6.477, 8.388, 18.379], [8.473, 1.926, 24.218], [8.438, 0.889, 20.628], [1.475, 0.556, 22.74], [4.921, 0.763, 20.685], [4.974, 7.178, 24.226], [3.225, 3.218, 23.843], [6.934, 5.837, 18.459], [4.976, 0.555, 22.74], [8.66, 7.592, 13.642], [1.176, 5.832, 20.583], [10.276, 8.277, 18.035], [3.223, 1.967, 22.257], [8.394, 9.447, 18.232], [5.896, 3.901, 16.712], [1.478, 4.366, 24.277], [3.225, -0.56, 22.454], [8.475, 5.811, 22.757], [1.474, 1.925, 24.211], [8.491, 5.97, 20.64], [6.471, 7.132, 16.883], [8.475, 9.622, 24.274], [10.226, 4.695, 22.465], [6.636, 7.307, 20.162], [10.224, 8.475, 23.853], [1.414, 9.51, 18.132], [8.485, 8.439, 19.988], [4.975, 1.924, 24.212], [10.217, 1.971, 22.259], [8.543, 4.635, 19.136], [4.975, 4.365, 24.276], [10.245, 7.306, 20.029], [10.216, 7.222, 22.271], [8.472, 7.179, 24.232], [2.288, 8.009, 16.948], [6.723, 1.969, 22.258], [3.078, -0.291, 19.127], [8.474, 0.558, 22.743], [6.586, 1.528, 19.836], [4.977, 5.807, 22.754], [6.726, 3.218, 23.845], [7.488, 3.024, 14.784], [2.912, 2.697, 15.825], [10.097, 5.405, 14.26], [3.32, 8.603, 20.494], [3.225, 8.474, 23.849], [6.727, 4.694, 22.462], [1.476, 9.621, 24.271], [10.225, 1.516, 20.055], [4.974, 9.62, 24.272], [1.472, 7.179, 24.224], [8.477, 4.367, 24.278], [1.384, 4.548, 19.1], [3.32, 1.737, 19.935], [6.725, 8.473, 23.852], [10.13, 3.46, 19.676], [1.475, 5.808, 22.754], [6.726, -0.56, 22.457], [3.222, 7.218, 22.269], [6.94, 3.51, 19.663], [5.409, 9.569, 14.762], [10.082, 5.809, 18.446], [5.229, 8.102, 15.544], [8.589, 3.629, 17.291], [1.5, 3.48, 13.974], [1.667, 0.292, 16.534], [0.144, 2.81, 12.305], [0.567, 8.459, 14.456], [4.905, 2.385, 18.78], [4.568, 6.151, 17.348], [10.037, 7.012, 16.108], [0.454, 9.471, 13.155], [2.054, 5.454, 17.453], [10.079, 0.323, 13.591], [1.614, 1.976, 16.692], [8.379, 1.82, 12.937], [7.494, 4.084, 16.116], [1.192, 8.694, 20.141], [5.032, 2.481, 14.96], [7.736, 5.792, 15.817], [4.404, 9.688, 13.365], [10.171, 0.236, 18.503], [7.075, 9.59, 14.197], [1.669, 2.398, 18.415]]}, "notes_on_the_results": {"known_limit": "Where our DFT code holds a lanthanide's 4f shell in the core, it uses pslibrary's PAW files with an added f projector. That projector was set by agreement with VASP, so a repeat in VASP isn't wholly independent. "}, "run_times": ["melt and quench of 2 cells with the learned potential PET-MAD, 64 runs (168 atoms): 2,203 to 5,305 s each on 4 vCPUs (AMD EPYC, Intel Xeon).", "r²SCAN relaxation in our DFT code, 128 runs (168 atoms): 153 to 782 s each on 16 vCPUs (AMD EPYC, Intel Xeon).", "HSE06 single point in our DFT code, 4 runs (168 atoms): 536 to 917 s each on 16 vCPUs (AMD EPYC)."]}